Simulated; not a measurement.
{"fragment": "NiCp2", "formula": "NiC10H10", "abbreviations": {"Cp": "cyclopentadienyl, C5H5"}, "face": "Ni₂Al₃(10-11)", "about": "Part of a network of reactions for the thermal atomic layer deposition of Ni2Al3 on itself. The slab was cut from the crystal at rev-vdW-DF2's lattice (a = 4.023, c = 4.895 Å), and is 8.5 Å thick, with its lowest 56% of atoms held and Al outermost. In rev-vdW-DF2 it had the lowest surface energy of 27 endings of 9 low-index faces that aren't polar, each in its smallest cell, at chemical potentials midway between those of the film's equilibria with its two neighbouring solids. In rev-vdW-DF2's tests of this slab with Cl, CO and an adatom, a finer k-mesh than the energies' moved an energy of adsorption by up to 0.01 eV (0.9%), a wider cell (where the site was the same) by 0.01 eV (0.9%), and more held layers by 0.04 eV (2.9%), where the percentages are of those energies' mean size.", "method": "Plane-wave PAW DFT. rev-vdW-DF2 made the structures and vibrations, from starts that learned potentials proposed, and r²SCAN+rVV10, optB88-vdW and RPBE are single points on those structures. optB88-vdW is close kin to rev-vdW-DF2, so their agreement shows little, and RPBE has no dispersion, so it binds large fragments too weakly. A star marks what is adsorbed. Each fragment is alone in its cell on a clean face, where a film that grows is crowded and rough. Energies are electronic, with no zero-point energy unless they say so. The slab is Al96Ni48, with its lowest 80 atoms held, in a cell of 1.93 nm² by 27.5 Å, with a dipole correction. Its k-mesh is 2×2 shifted for structures and 3×3 for energies, which are extrapolated from a Gaussian smearing of 0.2 eV. Each energy had a search for lower electronic states. rev-vdW-DF2's also tested for a magnet, and the other methods have spin only where it found one. Free molecules and solids were relaxed in rev-vdW-DF2 too, in cells and meshes of their own, and each method has one cutoff for them and the slab. Atoms count as bonded within 1.22 times the sum of their covalent radii plus 0.1 Å, and hollows of different stacking aren't told apart. Wavenumbers are with the slab held still, so by the reduced mass the stretch of a bond to one of its atoms is too low, by up to about half where that atom is much the lighter.", "search": "The learned potential PET-MAD relaxed 112 starts, which were made by bringing the free molecule down onto the face, so a form that lies behind a barrier isn't among them. It then tried 96 changes to the lowest. Another learned potential relaxed 144 more starts. DFT relaxed 3 of the proposed structures. Its metal stayed off the slab. ", "known_errors": ["Against 9 binding energies of H, O and small molecules on Ru, Rh and Ir, derived from measurements, the mean absolute error was 0.33 eV (29% of the mean size) in rev-vdW-DF2, 0.49 (43%) in r²SCAN+rVV10, 0.33 (29%) in optB88-vdW and 0.29 (25%) in RPBE. In rev-vdW-DF2, all of them were too strong. RPBE's error is mostly that of NH₃ and two alkanes, which it binds too weakly or not at all. In rev-vdW-DF2, 7 differences between them of over 0.2 eV (0.61 on average) were 25% off, and 100% had the right sign. So rev-vdW-DF2 missed our pass mark (0.2 eV and 25%, with differences under 50% off and 85% right in sign). Trends between faces are barely tested. No measured case had a halogen, a precursor or a large ligand, or was on Mo or a compound.", "In all 26 whole reactions that were checked against tabulated enthalpies (of metal halides, carbonyls and RuO₄), all four methods put the way from the gaseous precursor to the film too far uphill, by a mean 1.6 to 1.9 eV a molecule (47% to 57% of the mean size). Their spread doesn't show this error, and how it's shared among the steps is unknown.", "A random 75 early fragments were searched again, about three times as hard and from another seed. In rev-vdW-DF2 that found a state over 0.1 eV lower (3% of a mean formation energy) in 6 of them, by at most 0.8 eV. The larger ones among them had had about 50 to 65 starts on PET-MAD, where later ones have 112."], "adsorption_energy_eV": {"reaction": "NiCp2(g) → NiCp2*", "unpaired_electrons_in_the_gas": 2, "rev-vdW-DF2": -1.91, "r²SCAN+rVV10": -1.6, "optB88-vdW": -1.95, "RPBE": -0.85, "range": "1.10 eV, 70% of their mean size (0.35 eV without RPBE)", "signs": "agree"}, "formation_energy_eV": {"reaction": "Ni(solid) + 10 CH4(g) → NiCp2* + 15 H2(g)", "rev-vdW-DF2": 11.0, "r²SCAN+rVV10": 12.46, "optB88-vdW": 10.91, "RPBE": 13.11, "range": "2.20 eV, 19% of their mean size (1.55 eV without RPBE)", "signs": "agree"}, "desorption": {"about": "Whole, by detailed balance with an ideal gas, assuming that every collision sticks with no barrier, on 15 sites a nm². It may react sooner. The adsorbate's atoms vibrate harmonically on a rigid slab, with imaginary modes and those under 50 cm⁻¹ raised to that, which understates the entropy of what is loosely bound.", "°C": [200, 300, 400], "rev-vdW-DF2_zero_point_change_on_adsorbing_eV": 0.0, "free_energy_of_adsorption_at_10_Pa_eV": {"rev-vdW-DF2": [-0.51, -0.22, 0.07], "r²SCAN+rVV10": [-0.2, 0.09, 0.37], "optB88-vdW": [-0.55, -0.26, 0.02], "RPBE": [0.56, 0.84, 1.13]}, "log10_rate_constant_per_s": {"rev-vdW-DF2": [-1.6, 1.8, 4.2], "r²SCAN+rVV10": [1.6, 4.5, 6.5], "optB88-vdW": [-2.1, 1.4, 3.9], "RPBE": [9.7, 11.2, 12.2], "range": [11.8, 9.8, 8.3], "range_without_RPBE": [3.7, 3.1, 2.6]}}, "in_rev-vdW-DF2": {"bonded": "C to 1 Al (×2)", "bonds_to_the_slab_Å": {"C8–Al(s)": [2.07], "C10–Al(s)": [2.08]}, "own_bonds_Å": {"Ni1–C2": 2.04, "Ni1–C4": 1.9, "C2–C4": 1.44, "Ni1–C6": 2.03, "C4–C6": 1.44, "C6–C8": 1.49, "C2–C10": 1.49, "C8–C10": 1.55, "Ni1–C12": 2.16, "Ni1–C14": 2.14, "C12–C14": 1.42, "Ni1–C16": 2.09, "C14–C16": 1.44, "Ni1–C18": 2.1, "C16–C18": 1.42, "Ni1–C20": 2.09, "C12–C20": 1.43, "C18–C20": 1.43}, "bader_charge_e": -1.26, "bader_charges_e": {"Ni1": 0.55, "C2": -0.12, "C4": -0.17, "C6": -0.14, "C8": -0.54, "C10": -0.54, "C12": -0.1, "C14": -0.11, "C16": -0.12, "C18": -0.12, "C20": -0.12}, "work_function_eV": {"clean": 3.88, "with_it": 4.07}, "largest_move_of_a_slab_atom_Å": 0.42, "wavenumbers_cm-1": "25 33 41 61 70 108 128 174 186 274 302 311 366 405 454 564 579 585 605 726 742 751 766 789 796 815 816 828 833 859 863 872 894 939 977 982 999 1012 1030 1037 1037 1048 1106 1149 1196 1241 1260 1321 1328 1331 1344 1396 1418 2943 2958 3041 3063 3085 3127 3128 3140 3145 3154", "poses_and_their_eV_above_it_on_the_structures_mesh": [["C to 1 Al (×2)", 0.0], ["C to 1 Al (×2)", 0.26]], "structure_Å": "Ni1 0.00 0.00 4.52; C2 1.20 0.29 2.89; H3 2.28 0.18 3.02; C4 0.30 -0.83 2.83; H5 0.55 -1.89 2.86; C6 -1.01 -0.22 2.77; H7 -1.94 -0.79 2.79; C8 -0.92 1.15 2.18; H9 -1.55 1.89 2.69; C10 0.59 1.48 2.23; H11 0.81 2.44 2.74; C12 0.60 -0.80 6.43; H13 1.26 -1.65 6.59; C14 -0.81 -0.84 6.31; H15 -1.44 -1.73 6.37; C16 -1.28 0.50 6.09; H17 -2.32 0.80 5.96; C18 -0.16 1.38 6.10; H19 -0.18 2.46 5.98; C20 1.01 0.56 6.26; H21 2.04 0.92 6.29; Al(s) -1.55 1.14 0.20; Al(s) 1.27 1.68 0.27"}, "run_times": ["a search for a fragment's poses with the learned potential PET-MAD (165 atoms): 1,894 s on 16 vCPUs (AMD EPYC).", "relaxations with a learned potential, and not DFT (165 atoms): 34 s on one shared H100.", "rev-vdW-DF2 relaxation of a slab, 4 runs (144 to 165 atoms): 128 to 1,553 s each on 16 vCPUs (AMD EPYC, Intel Xeon).", "rev-vdW-DF2 single point on a slab, with a search for lower electronic states, 2 runs (144 atoms): 99 to 707 s each on 16 vCPUs (AMD EPYC, Intel Xeon).", "r²SCAN+rVV10 single point on a slab, with a search for lower electronic states, 2 runs (144 to 165 atoms): 380 to 459 s each on 16 vCPUs (Intel Xeon).", "optB88-vdW single point on a slab, with a search for lower electronic states, 2 runs (144 to 165 atoms): 102 to 172 s each on 16 vCPUs (AMD EPYC, Intel Xeon).", "RPBE single point on a slab, with a search for lower electronic states, 2 runs (144 to 165 atoms): 76 to 203 s each on 16 vCPUs (AMD EPYC, Intel Xeon).", "a run of the DFT code that needed more memory (165 atoms): 396 s on 16 vCPUs (Intel Xeon).", "rev-vdW-DF2 single point on a slab, with a search for lower electronic states (165 atoms): 543 s on 32 vCPUs (AMD EPYC).", "rev-vdW-DF2 force constants of an adsorbate by finite differences in the DFT code, 4 runs (165 atoms): 1,292 to 3,017 s each on 16 vCPUs (AMD EPYC, Intel Xeon)."]}